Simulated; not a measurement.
{"formula": "Cs4U3NpS12", "space_group": "Im-3m", "property": "magnetic ground state among collinear orders", "method": {"name": "r²SCAN+rVV10", "program": "dft", "known_error": "On compounds of Ce, Yb and the actinides in our tests, it told rightly whether a magnet has a net moment or is an antiferromagnet in 29 of 41, and gave moments to 30 of 43 that have no magnetic order."}, "notes": ["The moments are spins alone, and a site's is that within a sphere whose radius is about 0.4 of its atom's shortest bond.", "A label such as S1 counts that element's sites, in the structure's order.", "The values with spin–orbit coupling rest on a further run, with no atom moved and the spins started along c. All the others leave it out. A small change in an actinide's spin doesn't show that the coupling matters little.", "A partly filled 5f shell has several states in r²SCAN, and a calculation can end in one that is up to 0.1 eV per atom above the lowest, with another gap and another ranking of the magnetic orders.", "The moments on uranium and neptunium are the spins alone, without the orbital moment, which opposes the spin and is usually as large or larger. The real moments on uranium and neptunium, and their order, may be quite different, or they may vanish.", "r²SCAN puts the filled 5f levels of uranium and neptunium too high and the empty ones too low, so the real gap may be much wider than r²SCAN's.", "The ground state's two gaps alone don't show whether spin–orbit coupling has inverted the bands.", "With spin–orbit coupling a gap in r²SCAN+rVV10 is usually too narrow, unless the bands are inverted, so it needn't be nearer the real one than the gap without."], "caution": "Some of these results are doubtful; see the notes after them.", "values": {"magnetic_order": "ferrimagnetic", "kind_of_order_is_decided_in_this_method": false, "net_moment_μB_per_formula_unit": 1.0, "magnetisation_T": 0.02, "site_moments_μB": {"U": [0.1, -1.14], "Np": 2.91, "S1": [0.07, 0.02]}, "with_spin_orbit": {"sizes_of_spin_moments_μB": {"U": {"from": 0.1, "to": 1.03}, "Np": 2.73}, "net_spin_moment_μB_per_formula_unit": 1.0}, "without_it_on_the_same_k_points": {"sizes_of_spin_moments_μB": {"U": {"from": 0.1, "to": 1.14}, "Np": 2.91}, "net_spin_moment_μB_per_formula_unit": 1.0}}, "structure": {"cell": {"a": 10.444}, "sites": [["Cs", "8c", 0.25, 0.25, 0.25], ["U", "6b", 0, 0.5, 0.5], ["Np", "2a", 0, 0, 0], ["S", "12d", 0.25, 0, 0.5], ["S", "12e", 0.2555, 0, 0]], "relaxed_in": "r²SCAN+rVV10", "starting_structure": "a calculated one from the Alexandria database"}, "ground_state": {"method": "r²SCAN+rVV10", "program": "dft", "energy_above_hull_meV_per_atom": 0}, "notes_on_the_results": {"notes": ["By their coarse meshes of k-points, the list's energies can be several meV off.", "The magnetic order is undecided, since the lowest states are too close to rank with confidence. One of them has opposed spins and no net moment, and the values are for another. Spins are opposed in all of the Np–U pairs at 5.22 Å and in none of the U–U pairs at 5.22 Å. The pairs that S bridges at over 140° are Np–S–U at 5.22 Å (180°), all opposed; and U–S–U at 5.22 Å (180°), all parallel.", "This is the lowest state found from 21 collinear starts. The list's distances and energies, per magnetic atom, are from rougher runs with fewer k-points, on one structure close to the final one. With the two compared states relaxed and with the full k-points, this state lies 4.3 meV per magnetic atom below parallel spins. The list leaves out further states, from +191 up. The atoms that count as magnetic here are 2/3 of the U and all of the Np.", "The starting structure's symmetry leaves electrons in a partly filled degenerate level, so strains that split it were tried too, and led to this state. Parallel spins weren't found with the same distortion, so the small difference between the two may hold more than a coupling of the spins.", "Spin–orbit coupling, which the search of orders leaves out, splits an f shell's levels by itself, so the real crystal may gain nothing by distorting.", "A distortion to a lower symmetry shifts atoms by up to 0.05 Å, which is averaged out in the structure that is given. Before that averaging, 1/3 of U has 6 S (2 at 2.52 and 4 at 2.56 Å) and 2/3 has 6 S (2 at 2.57, 2 at 2.61 and 2 at 2.66 Å); Np has 6 S (4 at 2.65 and 2 at 2.70 Å)."]}}